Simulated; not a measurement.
{"formula": "CuClF10", "space_group": "P2_1/c", "property": "band gap under pressure", "method": {"name": "r²SCAN+rVV10, from cells of slightly less and more volume with the shape and atoms relaxed, at 0 K", "program": "dft", "known_error": "In our tests of r²SCAN on nine mostly stiff crystals without moments, the gap's dE/d ln V was on average 1.0 eV from the measured one and its dE/dP 7 meV per GPa, though a soft crystal's error per GPa can be many times that."}, "notes": ["Its molecules, chains or layers are only weakly bound to one another, so the modulus, and any slope per GPa, is rough.", "The remaining notes are on the crystal's structure and ground state.", "r²SCAN+rVV10 puts Cu's and Ag's filled d levels too high, so such a compound's gap is typically 1 to 2 eV too narrow, and can close."], "caution": "Some of these results are doubtful; see the notes after them.", "structure": {"cell": {"a": 4.31, "b": 8.787, "c": 8.095, "beta": 97.46}, "sites": [["Cu", "2a", 0, 0, 0], ["Cl", "2d", 0.5, 0, 0.5], ["F", "4e", 0.0403, 0.1652, 0.8852], ["F", "4e", 0.2348, 0.5965, 0.3748], ["F", "4e", 0.2387, 0.0458, 0.3484], ["F", "4e", 0.2927, 0.6422, 0.0416], ["F", "4e", 0.331, 0.1045, 0.6235]], "relaxed_in": "r²SCAN+rVV10", "starting_structure": "a calculated one from the Materials Project"}, "values": {"gap_slope_with_pressure_meV_per_GPa": -13.6, "gap_slope_with_log_volume_eV": 0.21, "least_direct_gap_slope_with_log_volume_eV": -0.38, "hydrostatic_bulk_modulus_GPa": 15.8}, "ground_state": {"method": "r²SCAN+rVV10", "program": "dft", "energy_above_hull_meV_per_atom": 102, "band_gap_eV": 0.41, "magnetic_order": "none"}, "notes_on_the_results": {"notes": ["With 2% less and more volume (steps of 0.02 in ln V), and the shape and atoms relaxed, the pressure changes by +0.35 and −0.28 GPa, which is a bulk modulus of 15.8 GPa. Each 1% of volume changes a by 0.31%, b by 0.17% and c by 0.51%, and the angles too.", "The r²SCAN+rVV10 gap changes by −2 meV when squeezed and by +7 meV when stretched, so dE/d ln V is 0.21 eV and dE/dP is −13.6 meV per GPa. The two sides differ, so that slope is rough.", "The least direct gap changes by +11 meV when squeezed and by −5 meV when stretched, so its dE/d ln V is −0.38 eV and its dE/dP is 24.2 meV per GPa. The two sides differ, so that slope is rough.", "A slope of under 1 eV in the volume is within the method's error, so even its sign is unsure."]}, "run_times": {"this_property": ["r²SCAN+rVV10 relaxation in a fixed cell, 9 runs (24 atoms, 120 k-points): from 13 s (1 step) to 79 s (5 steps) on 16 vCPUs (Intel Xeon), summing to 6.5 min.", "r²SCAN+rVV10 single point with band energies, 3 runs (24 atoms, bands at 62 k-points): from 13 s to 30 s (both of those: 84 k-points) on 16 vCPUs (Intel Xeon), summing to 68 s.", "Together these used 2.0 vCPU-hours."]}}